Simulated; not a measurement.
{"material": "PbZrO₃/BaZrO₃ on PbZrO₃(001)", "family": "junctions of perovskite oxides", "design": {"substrate": "PbZrO3", "face": "001", "first": "PbZrO3", "second": "BaZrO3"}, "junction": "PbZrO₃/BaZrO₃ on PbZrO₃(001)", "structure": "perovskite", "substrate": "PbZrO₃", "face": "(001)", "method": {"program": "dft", "version": "0.2.0 for most permittivities and relaxations of superlattices", "settings": "PAW at 520 eV. Each layer is relaxed in r²SCAN as a strained bulk crystal. Its band edges are those of a dielectric-dependent hybrid, which is PBE0 with its share of exact exchange set once to the inverse of the layer's electronic permittivity in r²SCAN. r²SCAN adds the shifts from a finer k-mesh and from spin–orbit coupling. The potentials at the atoms of an r²SCAN superlattice line up the two layers, whose middles are held while the interfaces relax, and the barriers are the mean of its two interfaces'."}, "check_against_measurements": {"summary": "The barrier for holes was compared with five measured junctions (Schafranek et al., 2011; Treske et al., 2015; Baniecki et al., 2017; Kim et al., 2019; Hoffmann et al., 2026), which are too few for a verdict. Two of the five are photoemission values that their authors think 0.3 and 0.4 eV too small, and two more junctions were left out since laboratories disagree. Its mean error was 0.58 eV in a value, more than the measured values' mean size of 0.34 eV, and 0.43 eV in a change between two junctions, which beats predicting no change (0.73 eV) only through one of the five. Two barriers calculated as 1.1 eV were measured as 0.16 and 0.30 eV, and one calculated as −0.54 eV as 0.15 eV. HSE06, which hadn't been chosen beforehand, did better on the same five, with 0.37 eV in a value and 0.16 eV in a change. The barrier for electrons did worse than predicting no change, with a mean error of 1.2 eV on six junctions, whose values were derived from valence offsets and gaps, or from tunnelling fits that their authors call underestimates (Kim et al., 2017 and 2019; Cho et al., 2021). Alloys and the gaps are unchecked.", "properties": {"barrier for holes": {"bar": "missed, with too few cases, an error in a change of 0.43 eV, against a bar of 0.35 and 0.73 for predicting no change, and an error in a value of 0.58 eV, against a bar of 0.17", "least_change_taken_as_resolved": "0.75 eV"}}, "failed": {"barrier for electrons": "an error in a change of 0.83 eV, against a bar of 0.13 and 0.27 for predicting no change"}}, "warnings": "An alloy is one small ordered cell, the interfaces are undoped, and the atoms don't vibrate. Whether a layer could be grown, or would relax its strain, separate or take another structure, is untested. Each bulk layer keeps a centre of inversion, so a ferroelectric is calculated unpolarised. The superlattice's free planes can polarise. In five junctions with a titanate, barring their moves in the plane changed the r²SCAN line-up by up to 0.05 eV. Relaxed in the DFT code's r²SCAN, eleven alloys' lattice constants lay from 0.1% below to 0.8% above the interpolated ones, so an alloy's strains can be out by that much. Two B cations in equal amounts are in rock-salt order, whose gap may be far from a random alloy's. The layers share an AO plane at one interface and a BO₂ plane at the other, and the barriers are the mean of the two. Those planes leave no charge even where the cations' valences differ, so any electron gas is left out.", "definitions": "The barrier for electrons is the second layer's conduction edge less the first's, and that for holes is the first's valence edge less the second's. Of the four methods, the last is the result, and the only one that the check against measurements speaks of. The substrate only sets the lattice in the plane. Strain is positive under tension, against a lattice that in an alloy is interpolated linearly between calculated ones.", "barriers_from_the_first_layer_into_the_second_eV": {"r²SCAN": {"electrons": 0.181, "holes": 0.515}, "HSE06": {"electrons": 0.281, "holes": 0.804}, "dielectric-dependent hybrid": {"electrons": 0.433, "holes": 1.029}, "that hybrid with spin–orbit coupling": {"electrons": 0.748, "holes": 1.019}}, "calculated_alignment": "straddling (type I)", "layers": [{"material": "PbZrO₃", "is_an_ordered_model_of_an_alloy": false, "strains_along_the_cell_vectors_in_the_plane_percent": [0.0, 0.0], "principal_strains_in_the_plane_percent": [0.0, 0.0], "strain_along_the_growth_percent": -0.1, "mean_bonds_A": {"Zr–O": 2.107}, "mean_B_O_B_angles_degrees": {"in the plane": 157.4, "across the plane": 157.4}, "electronic_permittivity_r2scan": 5.93, "share_of_exact_exchange": 0.169, "orbitals_of_the_edges_r2scan": {"valence": {"O 2p": 0.764, "Pb 6s": 0.226, "Pb 6p": 0.005}, "conduction": {"O 2s": 0.13, "O 2p": 0.056, "Zr 4s": 0.01, "Zr 5s": 0.012, "Zr 4d": 0.181, "Pb 6p": 0.611}}, "gap_eV": {"r²SCAN": 3.12, "HSE06": 3.706, "dielectric-dependent hybrid": 3.826, "that hybrid with spin–orbit coupling": 3.495}, "structure_before_relaxing_A": {"symbols": ["O", "O", "O", "O", "O", "O", "O", "O", "O", "O", "O", "O", "Zr", "Zr", "Zr", "Zr", "Pb", "Pb", "Pb", "Pb"], "cell": [[5.846, 0.0, 0.0], [0.0, 5.846, 0.0], [0.0, 0.0, 8.267]], "positions": [[1.31535, 1.60765, -0.206687], [4.23835, 1.31535, 0.206687], [1.60765, 4.53065, -0.206687], [4.53065, 4.23835, 0.206687], [0.292283, 0.0, 2.06675], [2.630717, 2.923, 2.06675], [1.31535, 1.60765, 4.340187], [4.23835, 1.31535, 3.926813], [1.60765, 4.53065, 4.340187], [4.53065, 4.23835, 3.926813], [-0.292283, 0.0, 6.20025], [3.215283, 2.923, 6.20025], [0.0, 0.0, 0.0], [2.923, 2.923, 0.0], [0.0, 0.0, 4.1335], [2.923, 2.923, 4.1335], [2.923, 0.0, 2.06675], [0.0, 2.923, 2.06675], [2.923, 0.0, 6.20025], [0.0, 2.923, 6.20025]]}, "structure_after_relaxing_A": {"symbols": ["O", "O", "O", "O", "O", "O", "O", "O", "O", "O", "O", "O", "Zr", "Zr", "Zr", "Zr", "Pb", "Pb", "Pb", "Pb"], "cell": [[5.846, 0.0, 0.0], [0.0, 5.846, 0.0], [0.0, 0.0, 8.258414]], "positions": [[1.268742, 1.652184, 7.945999], [4.191742, 1.270816, 0.312415], [1.654258, 4.575184, 7.945999], [4.577258, 4.193816, 0.312415], [0.409885, 0.046191, 2.064603], [2.513115, 2.969191, 2.064603], [1.268742, 1.652184, 4.441622], [4.191742, 1.270816, 3.816792], [1.654258, 4.575184, 4.441622], [4.577258, 4.193816, 3.816792], [5.436115, -0.046191, 6.19381], [3.332885, 2.876809, 6.19381], [0.0, -0.0, 0.0], [2.923, 2.923, 0.0], [0.0, -0.0, 4.129207], [2.923, 2.923, 4.129207], [2.966443, -0.073087, 2.064603], [-0.043443, 2.849913, 2.064603], [2.879557, 0.073087, 6.19381], [0.043443, 2.996087, 6.19381]]}}, {"material": "BaZrO₃", "is_an_ordered_model_of_an_alloy": false, "strains_along_the_cell_vectors_in_the_plane_percent": [-1.7, -1.7], "principal_strains_in_the_plane_percent": [-1.7, -1.7], "strain_along_the_growth_percent": 1.11, "mean_bonds_A": {"Zr–O": 2.094}, "mean_B_O_B_angles_degrees": {"in the plane": 168.1, "across the plane": 179.9}, "electronic_permittivity_r2scan": 4.5, "share_of_exact_exchange": 0.222, "orbitals_of_the_edges_r2scan": {"valence": {"O 2p": 0.99}, "conduction": {"O 2p": 0.009, "Zr 4d": 0.991}}, "gap_eV": {"r²SCAN": 3.816, "HSE06": 4.79, "dielectric-dependent hybrid": 5.288, "that hybrid with spin–orbit coupling": 5.262}, "structure_before_relaxing_A": {"symbols": ["O", "O", "O", "O", "O", "O", "O", "O", "O", "O", "O", "O", "Zr", "Zr", "Zr", "Zr", "Ba", "Ba", "Ba", "Ba"], "cell": [[5.846, 0.0, 0.0], [0.0, 5.846, 0.0], [0.0, 0.0, 8.49688]], "positions": [[1.31535, 1.60765, -0.21243], [4.23835, 1.31535, 0.21243], [1.60765, 4.53065, -0.21243], [4.53065, 4.23835, 0.21243], [0.292289, 0.0, 2.12422], [2.630711, 2.923, 2.12422], [1.60765, 1.31535, 4.46087], [4.53065, 1.60765, 4.03601], [1.31535, 4.23835, 4.46087], [4.23835, 4.53065, 4.03601], [-0.292289, 0.0, 6.37266], [3.215289, 2.923, 6.37266], [0.0, 0.0, 0.0], [2.923, 2.923, 0.0], [0.0, 0.0, 4.24844], [2.923, 2.923, 4.24844], [2.923, 0.0, 2.12422], [0.0, 2.923, 2.12422], [2.923, 0.0, 6.37266], [0.0, 2.923, 6.37266]]}, "structure_after_relaxing_A": {"symbols": ["O", "O", "O", "O", "O", "O", "O", "O", "O", "O", "O", "O", "Zr", "Zr", "Zr", "Zr", "Ba", "Ba", "Ba", "Ba"], "cell": [[5.846, 0.0, 0.0], [0.0, 5.846, 0.0], [0.0, -0.000882, 8.503647]], "positions": [[1.308731, 1.613371, 8.504636], [4.231731, 1.308747, -0.000988], [1.614269, 4.536371, 8.504636], [4.537269, 4.231747, -0.000988], [-0.001499, -0.00022, 2.125912], [2.924499, 2.92278, 2.125912], [1.614269, 1.308306, 4.250836], [4.537269, 1.613812, 4.252812], [1.308731, 4.231306, 4.250836], [4.231731, 4.536812, 4.252812], [5.847499, -0.000661, 6.377736], [2.921501, 2.922339, 6.377736], [0.0, -0.0, 0.0], [2.923, 2.923, -0.0], [0.0, -0.000441, 4.251824], [2.923, 2.922559, 4.251824], [2.92256, -0.00022, 2.125912], [0.00044, 2.92278, 2.125912], [2.92344, -0.000661, 6.377736], [-0.00044, 2.922339, 6.377736]]}}], "superlattice": {"thicknesses_A": {"BaZrO₃": 23.4, "PbZrO₃": 26.8}, "atoms_held": [1, 3, 6, 8, 11, 14, 17, 20, 23, 26, 29, 31, 34, 36, 39, 42, 45, 48, 51, 53, 56, 59, 63, 66, 70, 73, 76, 79, 82, 85, 89, 92, 95, 98, 102, 105, 108, 111, 115, 118], "structure_before_relaxing_A": {"symbols": ["O", "O", "O", "O", "O", "O", "O", "O", "O", "O", "O", "O", "O", "O", "O", "O", "O", "O", "O", "O", "O", "O", "O", "O", "O", "O", "O", "O", "O", "O", "O", "O", "O", "Zr", "Zr", "Zr", "Zr", "Zr", "Zr", "Zr", "Zr", "Zr", "Zr", "Zr", "Ba", "Ba", "Ba", "Ba", "Ba", "Ba", "Ba", "Ba", "Ba", "Ba", "Ba", "O", "O", "O", "O", "O", "O", "O", "O", "O", "O", "O", "O", "O", "O", "O", "O", "O", "O", "O", "O", "O", "O", "O", "O", "O", "O", "O", "O", "O", "O", "O", "O", "O", "O", "O", "O", "O", "O", "O", "Zr", "Zr", "Zr", "Zr", "Zr", "Zr", "Zr", "Zr", "Zr", "Zr", "Zr", "Zr", "Zr", "Pb", "Pb", "Pb", "Pb", "Pb", "Pb", "Pb", "Pb", "Pb", "Pb", "Pb", "Pb", "Pb"], "cell": [[5.846, 0.0, 0.0], [0.0, 5.846, 0.0], [0.0, -0.002425, 50.224875]], "positions": [[1.308731, 1.614253, 0.000989], [1.308731, 1.613371, 8.504636], [1.308731, 1.612489, 17.008283], [4.231731, 1.307865, 8.502659], [4.231731, 1.306983, 17.006306], [1.614269, 4.537253, 0.000989], [1.614269, 4.536371, 8.504636], [1.614269, 4.535489, 17.008283], [4.537269, 4.230865, 8.502659], [4.537269, 4.229983, 17.006306], [5.844501, 5.84578, 2.125912], [5.844501, 5.844898, 10.629559], [5.844501, 5.844016, 19.133206], [2.924499, 2.92278, 2.125912], [2.924499, 2.921898, 10.629559], [2.924499, 2.921016, 19.133206], [1.614269, 1.308306, 4.250836], [1.614269, 1.307424, 12.754483], [1.614269, 1.306542, 21.25813], [4.537269, 1.613812, 4.252812], [4.537269, 1.61293, 12.756459], [4.537269, 1.612048, 21.260106], [1.308731, 4.231306, 4.250836], [1.308731, 4.230424, 12.754483], [1.308731, 4.229542, 21.25813], [4.231731, 4.536812, 4.252812], [4.231731, 4.53593, 12.756459], [4.231731, 4.535048, 21.260106], [0.001499, 5.845339, 6.377736], [0.001499, 5.844457, 14.881383], [2.921501, 2.922339, 6.377736], [2.921501, 2.921457, 14.881383], [2.921501, 2.920575, 23.38503], [-0.0, -0.0, -0.0], [-0.0, 5.845118, 8.503647], [-0.0, 5.844236, 17.007294], [2.923, 2.922118, 8.503647], [2.923, 2.921236, 17.007294], [-0.0, 5.845559, 4.251824], [-0.0, 5.844677, 12.755471], [-0.0, 5.843795, 21.259118], [2.923, 2.922559, 4.251824], [2.923, 2.921677, 12.755471], [2.923, 2.920795, 21.259118], [2.92256, 5.84578, 2.125912], [2.92256, 5.844898, 10.629559], [2.92256, 5.844016, 19.133206], [0.00044, 2.92278, 2.125912], [0.00044, 2.921898, 10.629559], [0.00044, 2.921016, 19.133206], [2.92344, 5.845339, 6.377736], [2.92344, 5.844457, 14.881383], [5.84556, 2.922339, 6.377736], [5.84556, 2.921457, 14.881383], [5.84556, 2.920575, 23.38503], [1.268742, 1.649759, 25.137218], [1.268742, 1.649759, 33.395632], [1.268742, 1.649759, 41.654046], [4.191742, 1.268391, 25.762048], [4.191742, 1.26839, 34.020462], [4.191742, 1.26839, 42.278876], [4.191742, 1.270816, 0.312415], [1.654258, 4.572758, 25.137218], [1.654258, 4.572758, 33.395632], [1.654258, 4.572759, 41.654046], [4.577258, 4.19139, 25.762048], [4.577258, 4.19139, 34.020462], [4.577258, 4.191391, 42.278876], [4.577258, 4.193816, 0.312415], [0.409885, 0.043765, 27.514236], [0.409885, 0.043765, 35.77265], [0.409885, 0.043765, 44.031064], [2.513115, 2.966765, 27.514236], [2.513115, 2.966765, 35.77265], [2.513115, 2.966766, 44.031064], [1.268742, 1.649759, 29.891255], [1.268742, 1.649759, 38.149669], [1.268742, 1.649759, 46.408083], [4.191742, 1.26839, 29.266425], [4.191742, 1.26839, 37.524839], [4.191742, 1.268391, 45.783253], [1.654258, 4.572758, 29.891255], [1.654258, 4.572759, 38.149669], [1.654258, 4.572758, 46.408083], [4.577258, 4.19139, 29.266425], [4.577258, 4.19139, 37.524839], [4.577258, 4.19139, 45.783253], [5.436115, 5.797384, 23.385029], [5.436115, 5.797384, 31.643443], [5.436115, 5.797384, 39.901857], [5.436115, 5.797384, 48.160271], [3.332885, 2.874384, 31.643443], [3.332885, 2.874384, 39.901857], [3.332885, 2.874384, 48.160271], [-0.0, 5.843575, 25.449633], [-0.0, 5.843575, 33.708047], [-0.0, 5.843575, 41.966461], [2.923, 2.920574, 25.449633], [2.923, 2.920575, 33.708047], [2.923, 2.920575, 41.966461], [2.923, 2.923, 0.0], [-0.0, 5.843574, 29.57884], [-0.0, 5.843575, 37.837254], [-0.0, 5.843575, 46.095668], [2.923, 2.920574, 29.57884], [2.923, 2.920575, 37.837254], [2.923, 2.920574, 46.095668], [2.966443, 5.770488, 27.514236], [2.966443, 5.770488, 35.77265], [2.966443, 5.770488, 44.031064], [5.802557, 2.847488, 27.514236], [5.802557, 2.847488, 35.77265], [5.802557, 2.847488, 44.031064], [2.879557, 0.070661, 23.385029], [2.879557, 0.070661, 31.643443], [2.879557, 0.070661, 39.901857], [2.879557, 0.070661, 48.160271], [0.043443, 2.993662, 31.643443], [0.043443, 2.993662, 39.901857], [0.043443, 2.993662, 48.160271]]}, "structure_after_relaxing_A": {"symbols": ["O", "O", "O", "O", "O", "O", "O", "O", "O", "O", "O", "O", "O", "O", "O", "O", "O", "O", "O", "O", "O", "O", "O", "O", "O", "O", "O", "O", "O", "O", "O", "O", "O", "Zr", "Zr", "Zr", "Zr", "Zr", "Zr", "Zr", "Zr", "Zr", "Zr", "Zr", "Ba", "Ba", "Ba", "Ba", "Ba", "Ba", "Ba", "Ba", "Ba", "Ba", "Ba", "O", "O", "O", "O", "O", "O", "O", "O", "O", "O", "O", "O", "O", "O", "O", "O", "O", "O", "O", "O", "O", "O", "O", "O", "O", "O", "O", "O", "O", "O", "O", "O", "O", "O", "O", "O", "O", "O", "O", "Zr", "Zr", "Zr", "Zr", "Zr", "Zr", "Zr", "Zr", "Zr", "Zr", "Zr", "Zr", "Zr", "Pb", "Pb", "Pb", "Pb", "Pb", "Pb", "Pb", "Pb", "Pb", "Pb", "Pb", "Pb", "Pb"], "cell": [[5.846, 0.0, 0.0], [0.0, 5.846, 0.0], [0.0, -0.002425, 50.224875]], "positions": [[1.311192, 1.619095, -0.029413], [1.308731, 1.613371, 8.504636], [1.31567, 1.608693, 16.983983], [4.231731, 1.307865, 8.502659], [4.245178, 1.320536, 17.021156], [1.615819, 4.543345, -0.031932], [1.614269, 4.536371, 8.504636], [1.611935, 4.533326, 16.978924], [4.537269, 4.230865, 8.502659], [4.528255, 4.24251, 17.012835], [5.906431, 5.848935, 2.151429], [5.844501, 5.844898, 10.629559], [5.897912, 5.826436, 19.121008], [2.864172, 2.930722, 2.151434], [2.924499, 2.921898, 10.629559], [2.868914, 2.922441, 19.120683], [1.60353, 1.319553, 4.299495], [1.614269, 1.307424, 12.754483], [1.602654, 1.312639, 21.298143], [4.519328, 1.595797, 4.249465], [4.537269, 1.61293, 12.756459], [4.531506, 1.597317, 21.116808], [1.319878, 4.242452, 4.301915], [1.308731, 4.230424, 12.754483], [1.30464, 4.218695, 21.282684], [4.24997, 4.518981, 4.251212], [4.231731, 4.53593, 12.756459], [4.250974, 4.510798, 21.189664], [-0.013474, 5.848137, 6.389169], [0.001499, 5.844457, 14.881383], [2.936861, 2.923831, 6.389186], [2.921501, 2.921457, 14.881383], [3.076445, 2.728092, 23.351487], [-0.00053, 0.041949, 0.043713], [0.0, 5.845118, 8.503647], [0.007085, 5.845477, 16.998367], [2.923, 2.922118, 8.503647], [2.919876, 2.92476, 16.99918], [0.004053, 5.846107, 4.271884], [0.0, 5.844677, 12.755471], [0.01027, 5.850009, 21.229944], [2.919223, 2.923499, 4.271912], [2.923, 2.921677, 12.755471], [2.936238, 2.936671, 21.231917], [2.920562, 5.850894, 2.15977], [2.92256, 5.844898, 10.629559], [2.933574, 5.85635, 19.130858], [0.002714, 2.927349, 2.159857], [0.00044, 2.921898, 10.629559], [0.002863, 2.927996, 19.108156], [2.924759, 5.84334, 6.386666], [2.92344, 5.844457, 14.881383], [5.844226, 2.920195, 6.38671], [5.84556, 2.921457, 14.881383], [5.866886, 2.94969, 23.313451], [1.245151, 1.649014, 25.364623], [1.268742, 1.649759, 33.395632], [1.317692, 1.592512, 41.654627], [4.133536, 1.180298, 25.579502], [4.191742, 1.26839, 34.020462], [4.181698, 1.24403, 42.208204], [4.183729, 1.256666, 0.152599], [1.688603, 4.580548, 25.163606], [1.654258, 4.572758, 33.395632], [1.605495, 4.515453, 41.653879], [4.630585, 4.109727, 25.597358], [4.577258, 4.19139, 34.020462], [4.588176, 4.166454, 42.207499], [4.590625, 4.176924, 0.147103], [0.357595, -0.239868, 27.515999], [0.409885, 0.043765, 35.77265], [0.25162, -0.174214, 44.037941], [2.607697, 3.124297, 27.519625], [2.513115, 2.966765, 35.77265], [2.672587, 2.751011, 44.038062], [1.28428, 1.627867, 29.813228], [1.268742, 1.649759, 38.149669], [1.325383, 1.594617, 46.345485], [4.177895, 1.2442, 29.30504], [4.191742, 1.26839, 37.524839], [4.146262, 1.192505, 45.942549], [1.665213, 4.570645, 29.896297], [1.654258, 4.572759, 38.149669], [1.604002, 4.520665, 46.347184], [4.611511, 4.152341, 29.342588], [4.577258, 4.19139, 37.524839], [4.626298, 4.114991, 45.944139], [5.583792, 5.873672, 23.353759], [5.463012, 5.714993, 31.641404], [5.436115, 5.797384, 39.901857], [5.507407, 5.694668, 48.17682], [3.338703, 2.934345, 31.649715], [3.332885, 2.874384, 39.901857], [3.264373, 2.769763, 48.177045], [0.026691, 5.850323, 25.436048], [0.0, 5.843575, 33.708047], [-0.007321, 5.888553, 41.94333], [2.909933, 2.910735, 25.447935], [2.923, 2.920575, 33.708047], [2.930265, 2.965842, 41.942939], [2.924318, 2.964553, 0.043622], [-0.032551, 5.879512, 29.589227], [0.0, 5.843575, 37.837254], [0.038255, 5.918031, 46.111705], [2.93544, 2.902151, 29.599159], [2.923, 2.920575, 37.837254], [2.886933, 2.99586, 46.111578], [2.856882, 5.685294, 27.483761], [2.966443, 5.770488, 35.77265], [2.979309, 6.128228, 44.056705], [5.836536, 3.071549, 27.509745], [5.802557, 2.847488, 35.77265], [5.7897, 3.204493, 44.055471], [3.065782, 0.180324, 23.36074], [2.845436, 0.014552, 31.633554], [2.879557, 0.070661, 39.901857], [3.032022, 0.293239, 48.188866], [0.010468, 3.08719, 31.623979], [0.043443, 2.993662, 39.901857], [-0.111175, 3.217271, 48.195402]]}}, "run_times": ["r²SCAN relaxation of a strained layer in the DFT code, 4 runs (20 atoms): 27 to 74 s each on 16 vCPUs (AMD EPYC).", "r²SCAN bands and permittivity of a strained layer in the DFT code, 2 runs (20 atoms): 68 to 106 s each on 16 vCPUs (AMD EPYC, Intel Xeon).", "r²SCAN, HSE06, dielectric-dependent hybrid and spin–orbit levels of a strained layer in the DFT code, 2 runs (20 atoms): 105 to 197 s each on 16 vCPUs (AMD EPYC, Intel Xeon).", "r²SCAN relaxation of the superlattice (120 atoms): 333 s on 16 vCPUs (AMD EPYC)."]}